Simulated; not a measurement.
{"property": "core-level binding energies and their shifts (XPS)", "surface": "α-cristobalite SiO₂(101) with 4.9 single silanols per nm²", "species": "CoCp(CO)2 (dicarbonyl(cyclopentadienyl)cobalt), adsorbed whole. No atom of it is within bonding distance of the surface. It accepts 1 hydrogen bond.", "structure_from": "r²SCAN+rVV10 in our DFT code relaxed it, after a search with a learned potential. It's the lowest structure found in which the adsorbate stays whole, and its reactions, which may lead lower, weren't searched for. In that functional it lies at -0.81 eV from the clean slab and the free adsorbate.", "series": ["Core levels after adsorption of compounds of Co on α-cristobalite SiO₂(101) with 4.9 single silanols per nm², changing the ligands", "Core levels after adsorption of CoCp(CO)2 on hydroxylated crystalline oxides, changing the oxide", "Core levels after adsorption of CoCp(CO)2 on hydroxylated SiO₂, changing its form and face", "Core levels after adsorption of CoCp(CO)2 on the metals, nitrides and oxides that meet in selective deposition, changing the surface", "Core levels after adsorption of CoCp(CO)2 on α-cristobalite SiO₂(101), changing how the surface is ended"], "slab": "The slab was cut from the bulk crystal, with two sheets of tetrahedra. Its lowest layers are held at the bulk's places, and their cut bonds are capped with H. Its top was annealed with the learned potential PET-MAD-S 1.6, and r²SCAN+rVV10 then chose among several forms. Here its cell has 66 O, 32 Si, 21 H, Co and 7 C in all, on 1.63 nm², which makes 0.61 of the added species per nm².", "definition": "A binding energy is the energy that takes one electron out of that atom's core shell, with the other electrons relaxed and the nuclei held, as in the main line of an X-ray photoelectron spectrum (XPS). It counts from the clean face's vacuum level, with the substrate's own lines held where they are on the clean face, as spectra are aligned in practice. A measured spectrum counts from the sample's Fermi level, and so lies several eV lower, so it's the distances between the lines here, the substrate's included, that compare with one. A shift is this line less the other, so that a positive one is a higher binding energy. Its initial-state part is the change in the depth of the shell's Kohn–Sham level without a hole, and its final-state part is the rest, which is negative where the hole is better screened. Satellites, multiplets and vibrations are left out.", "method": "Plane-wave PAW DFT in VASP 6.6.1, in r²SCAN, HSE06 and PBEsol, all on that one structure, with a cutoff of 450 eV, real-space projectors, Gaussian smearing of 0.05 eV, the Γ point, and the Coulomb kernel cut off across the vacuum. The PAW files are O, Si_GW, H, Co and C. Each energy is the difference of two self-consistent total energies, with and without the hole (ΔSCF). The hole is spherical and has no spin, and the rest of the core is frozen. The runs have no spin. The electron leaves the slab. Our own classical correction turns the thin slab, with a hole in every cell, into a thick solid with one hole. It treats the hole as a charge in a layered dielectric (after Komsa and Pasquarello, Phys. Rev. Lett. 110, 095505, 2013), whose permittivity is the slab's own answer to a field in r²SCAN. With a hole the bands' fillings are held, with few or no empty bands, so VASP's warnings of too few bands and of their order are expected. The energy is minimised until a step gains under 3 meV, or for at most 16 steps (twice, if those still gain over 30), in PBEsol from the ground state's orbitals, and then in each other functional from the last one's. That aims at the state which grows out of the ground state, though where the hole pulls an empty level down, electrons can drift into it. Charges are Bader's, from critic2, and count the hole's own. They're only a rough guide to a shift, since a hole makes its atom's basin swell, and the border between two atoms of one element moves easily. So a species' gain of Bader electrons overstates what the hole draws from the slab, most of all where its atom is bonded to the surface. A bond here is a distance within about 0.4 Å of the sum of two covalent radii.", "scale": "The calculation gives only differences, so each functional is made to match one measured line of each element, which no shift depends on: Co 2p3/2 at 778.06 eV from the Fermi level in CoTe₂ (as given by Shelke et al., 2025), with HSE06 made to match r²SCAN on CoCp(CO)2 gas instead; O 1s at 539.9 eV in H2O gas (as given by Ozaki et al., 2016); C 1s at 290.84 eV in CH4 gas (as given by Wang and Chong, 2025); Si 2p3/2 at 107.1 eV in SiH4 gas (our estimate from the 107.3 eV that Ozaki et al., 2016 give for Si 2p, which we take for the doublet's centre). ", "known_errors": "Our lab check was on OH, water and small molecules on oxides, half of them on TiO₂. r²SCAN missed 14 measured shifts between two lines of one element in one sample by 0.30 eV on average, or 11% of their mean size (HSE06 by 0.31 eV and PBEsol by 0.29 eV), and by 1.1 at most, and had the right sign in 14 of the 14 of 0.2 eV or more. It missed 4 distances between lines of unlike elements by 0.34 eV on average, or 0.16% (HSE06 by 0.26 eV and PBEsol by 0.53 eV), and by 0.5 at most. That met our own marks. It had no case like this one, with such a species on this sort of substrate, so these values' errors may be larger. A transition metal's own line in a compound is less sure: r²SCAN missed 6 measured shifts of Ti, Cr, Fe and Co between gases by 0.45 eV on average, or 18% (HSE06 by 0.30 eV). The scale of Co is set in a metallic crystal, and carries over to other materials less well. On such scales r²SCAN's binding energies of gases were off from measurements by -0.1 to +0.1 eV for Sn, -1.2 to -0.3 eV for Ti, -1.1 to -0.3 eV for Cr, +0.3 to +0.4 eV for Fe and +0.2 to +0.9 eV for Co (at most 0.3%), and no other element was tested. A distance between such a line and another element's has that error too, and shifts between like compounds should be surer. On the molecules by which we chose the PAW files, r²SCAN's shifts differed on average from those of all-electron PySCF, whose whole core relaxes, by 0.04 eV for Co (5%; 2 molecules; 0.17 eV in the final-state part alone), 0.03 eV for O (2%; 8 molecules; 0.05 eV in the final-state part alone), 0.05 eV for C (1%; 10 molecules; 0.03 eV in the final-state part alone) and 0.18 eV for Si (7%; 6 molecules; 0.11 eV in the final-state part alone). In tests on a few insulators and semiconductors, a line moved by 0.03 eV on average and 0.16 at most with the holes twice as far apart, at the same coverage (21 holes, in PBEsol); by 0.03 eV on average and 0.10 at most with a thicker slab (9 holes, in PBEsol); by 0.01 eV on average and 0.08 at most with a finer k-mesh (15 holes, in PBEsol); by 0.03 eV on average and 0.13 at most with a cutoff of 600 eV and exact projectors (9 holes, in r²SCAN). Between our thin slabs of one compound, the distance of the substrate's own lines from each other varies by up to about 0.4 eV (0.7 in SrTiO₃). No shift of a surface species from a free molecule was checked against measurements, and such a one also has the error of the face's vacuum level. The lines are for this coverage, and include the field of the species in the other cells. In three PBEsol tests outside metals, a quarter of the coverage moved a line by 0.14 to 0.37 eV, or 14 to 27% of the species' change to the vacuum level. A line also depends on its structure: bonds 0.02 Å shorter moved one molecule's Hf 4f by 0.22 eV.", "substrate": {"about": "Its own lines are of a hole on one atom near the clean slab's middle, which is only 4 Å under its outermost atoms, moved by their initial-state shifts to the mean of that element's atoms there.", "binding_energy_eV": {"Si 2p3/2": {"r²SCAN": 108.64, "HSE06": 108.69, "PBEsol": 108.4}, "O 1s": {"r²SCAN": 537.97, "HSE06": 537.95, "PBEsol": 537.94}}, "electronic_permittivity_in_the_slab's_middle_in_r²SCAN": 2.2, "change_of_the_vacuum_level_from_the_clean_face's_in_r²SCAN_eV": -0.57}, "lines": [{"line": "Co 2p3/2", "atom": "Co1", "which_is": "Co in CoCp(CO)2 (which has no bond to the surface), bonded to 7 C", "atoms_like_it_with_itself": 1, "bond_lengths_ang": {"C": "1.71 to 2.09"}, "height_over_the_clean_face's_outermost_heavy_atom_ang": 2.3, "binding_energy_eV": {"r²SCAN": 786.86, "HSE06": 786.86, "PBEsol": 786.79}, "shifts": [{"from": "free CoCp(CO)2's Co bonded to 7 C", "eV": {"r²SCAN": 0.38, "HSE06": 0.39, "PBEsol": 0.36}, "initial-state_part_in_r²SCAN_eV": 1.1, "final-state_part_in_r²SCAN_eV": -0.72}], "in_r²SCAN": {"bader_charge_without_and_with_the_hole_e": [0.55, 0.46], "species'_gain_of_bader_electrons_with_the_hole": 0.07, "correction_for_the_hole's_images_already_included_eV": 2.28}}, {"line": "O 1s", "atom": "O2", "which_is": "O in CoCp(CO)2 (which has no bond to the surface), bonded to C", "atoms_like_it_with_itself": 2, "bond_lengths_ang": {"C": [1.15]}, "height_over_the_clean_face's_outermost_heavy_atom_ang": 2.9, "binding_energy_eV": {"r²SCAN": 539.42, "HSE06": 539.5, "PBEsol": 539.44}, "shifts": [{"from": "the substrate's own line", "eV": {"r²SCAN": 1.45, "HSE06": 1.55, "PBEsol": 1.5}, "initial-state_part_in_r²SCAN_eV": 1.98, "final-state_part_in_r²SCAN_eV": -0.53}, {"from": "free CoCp(CO)2's O bonded to C", "eV": {"r²SCAN": 0.4, "HSE06": 0.39, "PBEsol": 0.35}, "initial-state_part_in_r²SCAN_eV": 0.99, "final-state_part_in_r²SCAN_eV": -0.59}], "in_r²SCAN": {"bader_charge_without_and_with_the_hole_e": [-1.16, -0.68], "species'_gain_of_bader_electrons_with_the_hole": 0.06, "range_of_the_like_atoms'_initial-state_shifts_from_this_one_eV": [0.0, 0.08], "correction_for_the_hole's_images_already_included_eV": 2.31}}, {"line": "C 1s", "atom": "C3", "which_is": "C in CoCp(CO)2 (which has no bond to the surface), bonded to H, 2 C and Co", "atoms_like_it_with_itself": 5, "bond_lengths_ang": {"H": [1.08], "C": [1.41, 1.44], "Co": [2.09]}, "height_over_the_clean_face's_outermost_heavy_atom_ang": 1.7, "binding_energy_eV": {"r²SCAN": 290.95, "HSE06": 290.92, "PBEsol": 291.03}, "shifts": [{"from": "free CoCp(CO)2's C bonded to H, 2 C and Co (the one at 290.99 eV in r²SCAN, 1.42, 1.44 and 2.06 Å from its heavy neighbours)", "eV": {"r²SCAN": -0.04, "HSE06": -0.05, "PBEsol": -0.07}, "initial-state_part_in_r²SCAN_eV": 0.62, "final-state_part_in_r²SCAN_eV": -0.66}], "in_r²SCAN": {"bader_charge_without_and_with_the_hole_e": [-0.07, -1.22], "species'_gain_of_bader_electrons_with_the_hole": 0.06, "range_of_the_like_atoms'_initial-state_shifts_from_this_one_eV": [-0.18, 0.13], "correction_for_the_hole's_images_already_included_eV": 2.27}}, {"line": "C 1s", "atom": "C4", "which_is": "C in CoCp(CO)2 (which has no bond to the surface), bonded to O and Co", "atoms_like_it_with_itself": 2, "bond_lengths_ang": {"O": [1.15], "Co": [1.72]}, "height_over_the_clean_face's_outermost_heavy_atom_ang": 2.6, "binding_energy_eV": {"r²SCAN": 293.2, "HSE06": 293.6, "PBEsol": 293.2}, "shifts": [{"from": "free CoCp(CO)2's C bonded to O and Co", "eV": {"r²SCAN": 0.37, "HSE06": 0.37, "PBEsol": 0.33}, "initial-state_part_in_r²SCAN_eV": 0.99, "final-state_part_in_r²SCAN_eV": -0.62}], "in_r²SCAN": {"bader_charge_without_and_with_the_hole_e": [0.96, 0.37], "species'_gain_of_bader_electrons_with_the_hole": 0.06, "range_of_the_like_atoms'_initial-state_shifts_from_this_one_eV": [0.0, 0.09], "correction_for_the_hole's_images_already_included_eV": 2.3}}], "agreement_of_the_functionals": {"shifts_whose_sign_they_agree_on": 4, "shifts_whose_sign_they_disagree_on": 0, "other_shifts_within_0.1_eV_of_zero_in_one_or_more": 1, "their_mean_span": "0.05 eV, or 9% of the shifts' mean size"}, "clean_face's_top_atoms'_binding_energies_in_r²SCAN_eV": ["O bonded to H and Si, 0.3 Å deep: 538.52", "O bonded to 2 Si, 1.3 Å deep: 538.13", "O bonded to 2 Si, 1.9 Å deep: 538.04", "O bonded to 2 Si, 2.9 Å deep: 537.98"], "structure": {"about": "In Å, with z along the outward normal. The atoms with lines are numbered, and the rest of the species and the slab's nearest atoms follow.", "cell_ang": [[12.857, 0.0, 0.0], [-2.052, 12.692, 0.0], [0.0, 0.0, 23.0]], "atoms": ["Co1 0.00 0.00 0.00", "O2 2.48 1.31 0.60", "C3 0.59 -1.91 -0.59", "C4 1.48 0.79 0.38", "C -0.62 -1.58 -1.23", "C 0.37 -1.85 0.84", "C -0.98 -1.51 1.07", "C -1.58 -1.30 -0.21", "H -0.79 -1.53 -2.29", "H 1.52 -2.16 -1.07", "H 1.12 -2.04 1.59", "H -1.45 -1.38 2.03", "H -2.60 -1.00 -0.40", "C -0.87 1.44 -0.30", "O -1.45 2.42 -0.51", "H -2.08 3.78 -1.88", "H 0.95 0.81 -1.90", "O -4.15 -1.75 -2.13", "O -0.27 0.00 -4.45", "O -2.74 -0.16 -3.57", "O -1.61 -3.46 -4.03", "O 0.96 -3.35 -3.57", "H 4.34 1.60 -1.57", "O -2.36 4.31 -2.63", "H -4.88 -2.36 -1.97", "O 1.37 1.23 -2.69", "Si -0.31 -4.35 -3.65", "O 2.06 -0.98 -4.06", "Si -1.75 0.65 -4.56", "Si 1.25 0.41 -4.09", "H 1.24 3.46 -2.23", "Si -4.02 -1.14 -3.63", "Si 1.97 -2.53 -4.54", "O -0.64 -5.05 -2.23"]}, "run_times": ["the ground state of a slab in VASP, in PBEsol and then r²SCAN and then HSE06, with its answer to a field (127 atoms): 1,736 s on 16 vCPUs (AMD EPYC).", "a core hole of a slab in VASP, in PBEsol and then r²SCAN and then HSE06, 4 runs (127 atoms): 898 to 1,249 s each on 16 vCPUs (AMD EPYC)."]}